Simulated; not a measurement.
{"film": "amorphous In–Si oxide (In:Si = 5:1)", "defect": "one added H", "series": "Added H atoms in amorphous In–Si oxide (In:Si = 5:1), from site to site", "method": "Plane-wave PAW DFT in our DFT code, at the one k-point (¼, ¼, ¼) and at the film's own fixed lattice. r²SCAN found the structures, with the middle of a smooth cutoff at 330 eV in the searches and then at 540 eV. HSE06, DD-PBE0 and HISS are single points at those structures, at 510 eV. DD-PBE0 has 1/ε∞ = 0.274 of exact exchange, by the film's calculated ε∞, and HISS is a double range-separated hybrid. An even number of electrons was relaxed without spin, and then tested for a lower magnetic state in r²SCAN, but in the hybrids only at saddles with a narrow gap. \"HSE06, relaxed\" is no single point, but has each structure converged again in HSE06. At each charge DFT relaxed starting structures about the site, and for a full shell that stayed there a learned potential proposed more. The lowest form at the site was taken, which needn't be the lowest in the cell. Where hops were searched, it then settled, step by step, into any lower minimum that it reaches with its electrons kept, either over less than 0.2 eV or, if that minimum is no hop away, by a way no higher than its lowest hop. Values are for the settled form unless they say otherwise. H was searched throughout one sphere, of radius 3.5 Å about an O, so its forms lie at different places. At +1 it's a hydroxyl. At −1 it was searched as H⁻ on metal, and separately as a hydroxyl beside two electrons that metals trap within 4.2 Å of the H, and a level takes the lower of those in each method unless it says otherwise. That second search mostly began by drawing two metals together as the O between them made way, or by making room for a lone pair on any Sn, Sb or Ge. It had no learned potential, hops or settling, so how fast its form arises is unknown, and charge 0 wasn't started from it. A hop moves an O or H by over 1.5 Å to another site, or changes what an H is bonded to. It keeps any trapped electrons at every minimum and saddle on its way, and in r²SCAN has a barrier back of at least 0.15 eV. Its barrier is r²SCAN's highest saddle over the start, with no zero-point energy or correction for images. Where it has several, those within 0.1 eV of that one were tested too, and some lower ones, as where its prefactor is large. Its rate adds the waiting time over any of them that lengthens the wait by a quarter or more in some method. An untested one may still be the slowest. A rate is along that one way, and counts no time in any minimum but the start. A hop's end may fall further. A single hop may be undone, so these aren't the activation energies of diffusion. Climbing-image nudged elastic bands (NEBs) ran towards the likeliest neighbouring minima. A saddle was sought at each hump, and any that converged was relaxed down both sides, until saddles, or NEBs with no hump, joined the two ends, or a few rounds had run. The lowest hops found are given, with each sort of end in turn. Rates are from harmonic transition-state theory with quantum modes and no thermal expansion, times Skodje and Truhlar's tunnelling factor for a parabolic barrier. A prefactor is one saddle's rate divided by exp(−barrier/kT), so it includes the zero-point energy, which the barrier leaves out. Every method's rate has r²SCAN's prefactor, in which any other mode within 15 cm⁻¹ of zero counts as 15. The modes are the whole cell's, at the lower cutoff. Structures and charges are r²SCAN's. A metal counts as bonded to O and to H within 2.65 and 2.45 Å for In and 2.15 and 1.95 Å for Si. A bond to O is broken or made if it passes that by 0.15 Å on both sides. Coordinates are in Å from the O, the vacant site, the H or the middle of two H.", "film's_making": "The film is modelled by 6 cubic and periodic cells of 155 atoms, with no surface and no hydrogen of their own. They're fully oxidised (In at +3, Si at +4), so no cation dopes them, and they have no carriers. A learned potential cooled each from a melt, at 30 K/ps from 1,900 to 700 K, at no pressure. Its cations began mixed at random, and cells so small can't show whether they would separate. r²SCAN relaxed the cells to zero pressure, though a cube keeps a shear stress, mostly of 1 to 2 GPa, and aged them: it put a vacancy (neutral, and +2) or a proton at each O, or a hydride beside each metal atom, relaxed, undid that and relaxed again, and kept forms that were over 0.04 eV lower with no O–O or metal–metal bond. A wider search can still find lower ones. A sputtered or ALD film isn't made so, and its structure may differ.", "known_errors": "A random sample of defects was repeated, across some tens of amorphous oxides of In or Sn with various other cations. At the same structures, 55 r²SCAN barriers differed in VASP by 0.04 eV (root mean square; 5% of their mean). Against the RPA at the same structures, 227 barriers differed by 14% of their mean in r²SCAN, 8% in HSE06, 7% in DD-PBE0 and 18% in HISS (root mean squares). On average r²SCAN's were 7% lower, and HISS's 7% higher. The following tests are of the same methods in amorphous In–Ga–Zn oxides, and not in this film. At 34 sites r²SCAN's search was repeated with twice the effort and another seed. Of their 50 lowest barriers, 37 stayed within 0.05 eV. The rest moved by a median of 24%, and three several-fold, mostly as the defect began in another form. At the full cutoff and with opposite finite differences, 12 hops' r²SCAN prefactors moved by 0.08 of a decade (root mean square; 20%), but the harmonic approximation itself wasn't tested. Converged again in cells eight times as large, in r²SCAN at the lower cutoff, 61 barriers moved by 0.10 eV (root mean square; 12% of their mean), and most where the defect rearranges the film widely. Nine more had saddles whose filled level lay over r²SCAN's conduction edge or within 0.3 eV of it, and at least four of those ionised. Even with their electrons kept at the defect, the nine fell by 25% on average (17% in HSE06 at those structures), and two by over 75%. ", "lab_check": "Nothing that this method gives for defects in this film has been checked against measurements. Against six measured amorphous oxides with Sn or Mg, HSE06's gaps were on average 31% too narrow, and HISS's and DD-PBE0's 12 and 15% off (root mean squares). What follows is of the same method in oxides of In, Ga and Zn alone. We found no measurement of single hops in a film, or of H⁻'s, so only H⁺'s long-range diffusion was tested. For H⁺ in crystalline In₂O₃, HSE06's diffusivity at 450 °C was 6 times the measured one, within our bar of 30 times, but its activation energy was 44% (0.21 eV) too high, which misses our bar of 25%. In amorphous InGaZnO₄, HSE06's diffusivity (a geometric mean of eight cells) was off from four measured ones by a factor of 12 (from the logarithms' root mean square), within the bar of 30, being about 12 times too low at 100 °C and 19 times too high at 400. Its activation energy was 54% (0.44 eV) over the slope through those four, which misses the bar of 25%, and the other methods' were 46 to 68% over. The search was widened after the first comparison, in which HSE06 had a factor of 14 and 61%. The four are from one study, by way of a later paper's figure, of films rich in H whose ratio we took to be 1:1:1, and don't lie on one line: deuterium's slope up to 200 °C is 0.89 eV, and H's from 300 °C is 1.29. In crystalline ZnO, where we set no bar as measured slopes disagree, HSE06's diffusivity at 300 °C was about 85 times two measured ones, which traps may lower. Models of films' anneals and transistors' drift that were built on like calculations have missed their tests against measurements.", "cell": {"atoms": "In50 Si10 O95", "side_Å": 12.71, "film's_density_g/cm³": 6.14}, "site": "cell 2, site 64, an O that was chosen at random, apart from its cell's others", "charges": [{"charge": "+1", "start": {"hydrogen_is": "a hydroxyl", "hydrogen": [{"nearest_O_Å": 0.979, "next_O_Å": 1.88, "between_those_O_Å": 2.83, "nearest_O's_metals": "In at 2.12 Å (6 O), In at 2.26 Å (6 O), In at 2.52 Å (6 O)", "Bader_charge_e": 0.59}]}, "search": "17 relaxations at neighbouring places, 28 NEBs and 38 saddles, after pooling with another search in this cell", "hops": [{"hop": "the proton moves to another O", "saddles_on_the_way": 4, "H_moves_Å": [3.74], "film's_change": {"furthest_move": "In by 0.79 Å", "move_over_0.5_Å": "1 In and 3 O", "bonds_broken": "2 In–O", "bonds_made": "3 In–O"}, "saddle": {"its_unstable_mode_moves_most": "H", "hydrogen": [{"nearest_O_Å": 1.121, "next_O_Å": 1.34, "between_those_O_Å": 2.4, "nearest_O's_metals": "In at 2.11 Å (6 O), In at 2.25 Å (6 O), In at 2.26 Å (6 O)", "Bader_charge_e": 0.6}], "atoms_within_3.5_Å_of_the_moving_H_xyz": "H 0.00 0.00 0.00; O 0.40 0.06 1.05; O -0.92 0.23 -0.95; In -1.11 1.72 0.80; In -0.83 -1.70 -1.67; In -0.81 -1.35 2.34; In 2.32 0.07 1.91; In 2.38 -0.17 -1.88; O -2.56 -1.52 1.14; O 0.88 -1.31 -2.80; O 3.16 -0.73 0.04; O 1.73 1.82 -2.06; O -1.73 0.54 2.70; O 0.15 3.39 -0.02; O 1.25 -3.20 -0.05", "imaginary_wavenumber_cm⁻¹": 604}, "end": {"hydrogen_is": "a hydroxyl", "hydrogen": [{"nearest_O_Å": 0.976, "next_O_Å": 2.14, "between_those_O_Å": 3.11, "nearest_O's_metals": "In at 2.38 Å (5 O), In at 2.43 Å (6 O), In at 2.54 Å (6 O)", "Bader_charge_e": 0.56}]}, "end_over_the_start_eV": {"r²SCAN": -0.05, "HSE06": -0.02, "DD-PBE0": -0.02, "HISS": 0.04, "HSE06, relaxed": -0.02}, "barrier_eV": {"r²SCAN": 0.82, "HSE06": 0.79, "DD-PBE0": 0.79, "HISS": 0.83, "HSE06, relaxed": 0.79}, "barrier's_range_across_methods": {"eV": 0.05, "percent_of_their_mean": 6}, "zero-point_change_eV": -0.1, "rates": {"100 °C": {"prefactor_THz": 45.0, "log10_of_the_rate_per_second": {"r²SCAN": 2.6, "HSE06": 3.0, "DD-PBE0": 2.9, "HISS": 2.4, "HSE06, relaxed": 3.0}, "range_in_decades": 0.6, "H's_rate_over_D's": 3.3}, "250 °C": {"prefactor_THz": 17.0, "log10_of_the_rate_per_second": {"r²SCAN": 5.3, "HSE06": 5.6, "DD-PBE0": 5.6, "HISS": 5.2, "HSE06, relaxed": 5.6}, "range_in_decades": 0.4, "H's_rate_over_D's": 2.4}, "400 °C": {"prefactor_THz": 10.0, "log10_of_the_rate_per_second": {"r²SCAN": 6.9, "HSE06": 7.1, "DD-PBE0": 7.1, "HISS": 6.8, "HSE06, relaxed": 7.1}, "range_in_decades": 0.3, "H's_rate_over_D's": 2.0}}}, {"hop": "the proton moves to another O", "saddles_on_the_way": 4, "at_the_highest": "H turns on its O", "H_moves_Å": [4.67], "film's_change": {"furthest_move": "O by 0.58 Å", "move_over_0.5_Å": "2 O", "bonds_broken": "3 In–O", "bonds_made": "2 In–O"}, "saddle": {"its_unstable_mode_moves_most": "H", "hydrogen": [{"nearest_O_Å": 0.976, "next_O_Å": 2.19, "between_those_O_Å": 2.87, "nearest_O's_metals": "In at 2.17 Å (6 O), In at 2.27 Å (7 O)", "Bader_charge_e": 0.56}], "atoms_within_3.5_Å_of_the_moving_H_xyz": "H 0.00 0.00 0.00; O -0.19 -0.88 -0.38; O 1.91 1.07 -0.14; In -2.02 0.34 -0.94; In 1.62 -1.44 0.67; O 1.15 0.20 2.10; O -1.85 1.56 0.83; O -0.59 2.06 -1.46; Si 1.72 1.58 1.40; O -2.51 -0.96 1.28; In 1.56 1.82 -2.05; In -1.64 -2.82 1.03; O 0.85 2.96 1.52; O 2.40 -2.14 -1.24; O 0.47 -3.02 1.64; In -0.87 3.35 0.34", "imaginary_wavenumber_cm⁻¹": 388}, "end": {"hydrogen_is": "a hydroxyl", "hydrogen": [{"nearest_O_Å": 0.982, "next_O_Å": 2.12, "between_those_O_Å": 2.89, "nearest_O's_metals": "In at 2.18 Å (6 O), In at 2.28 Å (6 O), In at 2.37 Å (6 O)", "Bader_charge_e": 0.58}]}, "end_over_the_start_eV": {"r²SCAN": 0.58, "HSE06": 0.56, "DD-PBE0": 0.56, "HISS": 0.58, "HSE06, relaxed": 0.58}, "barrier_eV": {"r²SCAN": 0.89, "HSE06": 0.9, "DD-PBE0": 0.9, "HISS": 0.94, "HSE06, relaxed": 0.92}, "barrier's_range_across_methods": {"eV": 0.05, "percent_of_their_mean": 6}, "zero-point_change_eV": -0.02, "rates": {"100 °C": {"prefactor_THz": 16.0, "log10_of_the_rate_per_second": {"r²SCAN": 1.2, "HSE06": 1.1, "DD-PBE0": 1.1, "HISS": 0.5, "HSE06, relaxed": 0.8}, "range_in_decades": 0.7, "H's_rate_over_D's": 1.3}, "250 °C": {"prefactor_THz": 16.0, "log10_of_the_rate_per_second": {"r²SCAN": 4.7, "HSE06": 4.5, "DD-PBE0": 4.5, "HISS": 4.1, "HSE06, relaxed": 4.3}, "range_in_decades": 0.5, "H's_rate_over_D's": 1.3}, "400 °C": {"prefactor_THz": 16.0, "log10_of_the_rate_per_second": {"r²SCAN": 6.6, "HSE06": 6.5, "DD-PBE0": 6.5, "HISS": 6.2, "HSE06, relaxed": 6.3}, "range_in_decades": 0.4, "H's_rate_over_D's": 1.3}}}, {"hop": "the proton moves to another O", "saddles_on_the_way": 3, "at_the_highest": "H turns on its O", "H_moves_Å": [3.23], "film's_change": {"furthest_move": "In by 1.00 Å", "move_over_0.5_Å": "1 In and 1 O", "bonds_broken": "4 In–O", "bonds_made": "4 In–O"}, "saddle": {"its_unstable_mode_moves_most": "H", "hydrogen": [{"nearest_O_Å": 0.97, "next_O_Å": 2.11, "between_those_O_Å": 2.81, "nearest_O's_metals": "In at 2.20 Å (6 O), In at 2.20 Å (5 O), In at 2.23 Å (6 O)", "Bader_charge_e": 0.57}], "atoms_within_3.5_Å_of_the_moving_H_xyz": "H 0.00 0.00 0.00; O -0.30 -0.70 0.60; O 0.52 -0.19 -2.04; O -1.24 1.45 -1.07; In 0.38 2.25 0.60; In -0.26 -2.02 -1.21; Si -0.69 0.83 -2.51; In 1.21 -1.81 1.76; In -1.78 -0.27 2.17; O 1.95 1.93 -0.75; O 2.53 -0.15 1.71; O -1.05 1.75 2.33; O 1.39 -2.87 -0.13; O -2.35 -1.74 -1.79; O 0.58 -0.34 3.40", "imaginary_wavenumber_cm⁻¹": 164}, "end": {"hydrogen_is": "a hydroxyl", "hydrogen": [{"nearest_O_Å": 1.028, "next_O_Å": 1.53, "between_those_O_Å": 2.54, "nearest_O's_metals": "In at 2.20 Å (5 O), In at 2.24 Å (6 O), In at 2.43 Å (6 O)", "Bader_charge_e": 0.63}]}, "end_over_the_start_eV": {"r²SCAN": 0.73, "HSE06": 0.77, "DD-PBE0": 0.78, "HISS": 0.87, "HSE06, relaxed": 0.78}, "barrier_eV": {"r²SCAN": 1.25, "HSE06": 1.3, "DD-PBE0": 1.31, "HISS": 1.39, "HSE06, relaxed": 1.27}, "barrier's_range_across_methods": {"eV": 0.14, "percent_of_their_mean": 10}, "zero-point_change_eV": -0.05, "rates": {"100 °C": {"prefactor_THz": 25.0, "log10_of_the_rate_per_second": {"r²SCAN": -3.5, "HSE06": -4.1, "DD-PBE0": -4.3, "HISS": -5.3, "HSE06, relaxed": -3.7}, "range_in_decades": 1.8, "H's_rate_over_D's": 1.2}, "250 °C": {"prefactor_THz": 22.0, "log10_of_the_rate_per_second": {"r²SCAN": 1.3, "HSE06": 0.8, "DD-PBE0": 0.7, "HISS": 0.0, "HSE06, relaxed": 1.1}, "range_in_decades": 1.3, "H's_rate_over_D's": 1.2}, "400 °C": {"prefactor_THz": 20.0, "log10_of_the_rate_per_second": {"r²SCAN": 3.9, "HSE06": 3.6, "DD-PBE0": 3.5, "HISS": 2.9, "HSE06, relaxed": 3.8}, "range_in_decades": 1.0, "H's_rate_over_D's": 1.2}}}, {"hop": "the proton moves to another O", "saddles_on_the_way": 3, "H_moves_Å": [2.06], "film's_change": {"furthest_move": "In by 0.74 Å", "move_over_0.5_Å": "1 In and 2 O", "bonds_broken": "4 In–O", "bonds_made": "2 In–O"}, "saddle": {"its_unstable_mode_moves_most": "H", "hydrogen": [{"nearest_O_Å": 1.21, "next_O_Å": 1.29, "between_those_O_Å": 2.42, "nearest_O's_metals": "In at 2.12 Å (5 O), In at 2.23 Å (6 O), In at 2.28 Å (6 O)", "Bader_charge_e": 0.59}], "atoms_within_3.5_Å_of_the_moving_H_xyz": "H 0.00 0.00 0.00; O 0.89 0.82 -0.06; O -0.41 -1.22 0.02; In 1.65 -1.29 -0.47; O -1.49 1.76 0.93; In 0.60 1.54 -2.03; In 0.41 1.86 1.85; In -0.27 -1.83 2.17; O 1.49 -0.53 -2.49; O -1.04 0.46 -2.74; O -0.45 0.12 3.04; In -2.81 0.37 -1.56; O 1.74 -2.20 1.62; O -2.39 -1.72 1.67; In -2.57 0.42 2.26", "imaginary_wavenumber_cm⁻¹": 1187}, "end": {"hydrogen_is": "a hydroxyl", "hydrogen": [{"nearest_O_Å": 0.993, "next_O_Å": 1.82, "between_those_O_Å": 2.63, "nearest_O's_metals": "In at 2.17 Å (5 O), In at 2.29 Å (6 O), In at 2.37 Å (6 O)", "Bader_charge_e": 0.6}]}, "end_over_the_start_eV": {"r²SCAN": 0.98, "HSE06": 0.95, "DD-PBE0": 0.96, "HISS": 0.96, "HSE06, relaxed": 0.94}, "barrier_eV": {"r²SCAN": 1.26, "HSE06": 1.22, "DD-PBE0": 1.23, "HISS": 1.24, "HSE06, relaxed": 1.21}, "barrier's_range_across_methods": {"eV": 0.05, "percent_of_their_mean": 4}, "zero-point_change_eV": -0.11, "rates": {"100 °C": {"prefactor_THz": 360.0, "log10_of_the_rate_per_second": {"r²SCAN": -2.5, "HSE06": -2.0, "DD-PBE0": -2.1, "HISS": -2.3, "HSE06, relaxed": -1.8}, "range_in_decades": 0.7, "H's_rate_over_D's": 5.4}, "250 °C": {"prefactor_THz": 92.0, "log10_of_the_rate_per_second": {"r²SCAN": 1.8, "HSE06": 2.2, "DD-PBE0": 2.1, "HISS": 2.0, "HSE06, relaxed": 2.3}, "range_in_decades": 0.5, "H's_rate_over_D's": 3.2}, "400 °C": {"prefactor_THz": 47.0, "log10_of_the_rate_per_second": {"r²SCAN": 4.2, "HSE06": 4.5, "DD-PBE0": 4.5, "HISS": 4.4, "HSE06, relaxed": 4.6}, "range_in_decades": 0.4, "H's_rate_over_D's": 2.4}}}, {"hop": "the proton moves to another O", "saddles_on_the_way": 2, "H_moves_Å": [2.83], "film's_change": {"furthest_move": "O by 0.60 Å", "move_over_0.5_Å": "2 O", "bonds_broken": "3 In–O", "bonds_made": "1 In–O"}, "saddle": {"its_unstable_mode_moves_most": "H", "hydrogen": [{"nearest_O_Å": 1.175, "next_O_Å": 1.26, "between_those_O_Å": 2.43, "nearest_O's_metals": "In at 2.15 Å (6 O), In at 2.19 Å (6 O), In at 2.32 Å (6 O), In at 2.48 Å (6 O)", "Bader_charge_e": 0.59}], "atoms_within_3.5_Å_of_the_moving_H_xyz": "H 0.00 0.00 0.00; O 0.81 -0.73 0.44; O -0.85 0.85 -0.39; In 0.93 1.41 1.30; In -1.69 -1.07 -0.99; O -0.02 -1.11 -2.37; O -1.56 -1.99 0.90; In 0.14 -1.76 2.21; O 0.04 0.32 2.91; In 0.50 1.02 -2.78; In 1.41 -2.37 -1.33; O 2.72 -0.68 -1.29; O 1.86 2.58 -0.25; In 2.94 -1.03 0.86; In -2.16 2.41 0.65; O -0.34 3.00 1.46", "imaginary_wavenumber_cm⁻¹": 834}, "end": {"hydrogen_is": "a hydroxyl", "hydrogen": [{"nearest_O_Å": 1.003, "next_O_Å": 1.57, "between_those_O_Å": 2.53, "nearest_O's_metals": "In at 2.20 Å (5 O), In at 2.23 Å (5 O), In at 2.62 Å (6 O)", "Bader_charge_e": 0.59}]}, "end_over_the_start_eV": {"r²SCAN": 1.02, "HSE06": 0.93, "DD-PBE0": 0.94, "HISS": 0.97, "HSE06, relaxed": 0.95}, "barrier_eV": {"r²SCAN": 1.36, "HSE06": 1.38, "DD-PBE0": 1.4, "HISS": 1.5, "HSE06, relaxed": 1.39}, "barrier's_range_across_methods": {"eV": 0.14, "percent_of_their_mean": 10}, "zero-point_change_eV": -0.13, "rates": {"100 °C": {"prefactor_THz": 690.0, "log10_of_the_rate_per_second": {"r²SCAN": -3.6, "HSE06": -3.8, "DD-PBE0": -4.1, "HISS": -5.4, "HSE06, relaxed": -4.0}, "range_in_decades": 1.9, "H's_rate_over_D's": 2.8}, "250 °C": {"prefactor_THz": 250.0, "log10_of_the_rate_per_second": {"r²SCAN": 1.3, "HSE06": 1.1, "DD-PBE0": 0.9, "HISS": 0.0, "HSE06, relaxed": 1.0}, "range_in_decades": 1.3, "H's_rate_over_D's": 2.3}, "400 °C": {"prefactor_THz": 150.0, "log10_of_the_rate_per_second": {"r²SCAN": 4.0, "HSE06": 3.8, "DD-PBE0": 3.7, "HISS": 2.9, "HSE06, relaxed": 3.8}, "range_in_decades": 1.0, "H's_rate_over_D's": 2.0}}}]}, {"charge": "−1", "start": {"hydrogen_is": "H on metal", "hydrogen": [{"nearest_O_Å": 2.274, "its_metals": "In at 1.70 Å (3 O)", "Bader_charge_e": -0.26}]}, "search": "22 relaxations at neighbouring places, 14 NEBs and 20 saddles, after pooling with another search in this cell", "ionising": "It can give electrons to the conduction band, as it becomes a hydroxyl. In r²SCAN the lowest such way found has its top 0.07 eV over the start. That is only an upper bound, and has no rate, since the band lies well over its true edge at this k-point. That way is lower than any hop that was found at this charge, so in r²SCAN it would probably ionise first.", "hops": [{"hop": "from H on metal to a hydroxyl", "saddles_on_the_way": 1, "H_moves_Å": [1.86], "film's_change": {"furthest_move": "O by 0.65 Å", "move_over_0.5_Å": "1 O", "bonds_broken": "3 In–O", "bonds_made": "1 In–O"}, "saddle": {"its_unstable_mode_moves_most": "H", "hydrogen": [{"nearest_O_Å": 1.548, "its_metals": "In at 1.73 Å (3 O)", "Bader_charge_e": -0.01}], "atoms_within_3.5_Å_of_the_moving_H_xyz": "H 0.00 0.00 0.00; O -0.68 -1.39 0.05; In 0.21 1.57 -0.69; O 2.29 -0.71 1.00; In -2.06 -0.81 1.54; In 0.88 -2.32 1.08; O -1.58 0.96 -2.08; O 0.33 -0.83 2.74; O -1.68 1.13 2.21; O 0.21 -0.74 -2.93; In -0.59 -2.39 -1.81; O 1.93 1.67 -2.00; In 0.17 1.34 3.23", "imaginary_wavenumber_cm⁻¹": 536}, "end": {"hydrogen_is": "a hydroxyl", "hydrogen": [{"nearest_O_Å": 0.987, "next_O_Å": 2.68, "between_those_O_Å": 3.11, "nearest_O's_metals": "In at 2.19 Å (6 O), In at 2.21 Å (5 O), In at 2.22 Å (6 O)", "Bader_charge_e": 0.5}], "trapped_electrons": {"of_the_highest_filled_level": "In with 3 O has 17% (and gains 0.60 e)"}}, "end_over_the_start_eV": {"r²SCAN": -0.4, "HSE06": -0.25, "DD-PBE0": -0.13, "HISS": 0.17, "HSE06, relaxed": -0.3}, "barrier_eV": {"r²SCAN": 0.3, "HSE06": 0.32, "DD-PBE0": 0.34, "HISS": 0.42, "HSE06, relaxed": 0.35}, "barrier's_range_across_methods": {"eV": 0.12, "percent_of_their_mean": 34}, "zero-point_change_eV": -0.04, "rates": {"100 °C": {"prefactor_THz": 23.0, "log10_of_the_rate_per_second": {"HSE06": 9.0, "DD-PBE0": 8.7, "HISS": 7.7, "HSE06, relaxed": 8.6}, "range_in_decades": 1.3, "H's_rate_over_D's": 1.7}, "250 °C": {"prefactor_THz": 17.0, "log10_of_the_rate_per_second": {"HSE06": 10.1, "DD-PBE0": 9.9, "HISS": 9.2, "HSE06, relaxed": 9.8}, "range_in_decades": 0.9, "H's_rate_over_D's": 1.5}, "400 °C": {"prefactor_THz": 15.0, "log10_of_the_rate_per_second": {"HSE06": 10.8, "DD-PBE0": 10.6, "HISS": 10.0, "HSE06, relaxed": 10.5}, "range_in_decades": 0.7, "H's_rate_over_D's": 1.4}}, "notes": ["At the saddle, in r²SCAN, the highest filled level lies over the conduction edge or within 0.3 eV of it, so in a larger cell the band may take its electrons.", "At the end, in r²SCAN, HSE06, HISS and relaxed HSE06, the highest filled level lies over the conduction edge or within 0.3 eV of it, so in a larger cell the band may take its electrons."]}, {"hop": "H moves among the metals", "saddles_on_the_way": 2, "at_the_highest": "a rearrangement on the way", "H_moves_Å": [4.4], "film's_change": {"furthest_move": "O by 1.50 Å", "move_over_0.5_Å": "9 O and 1 In", "bonds_broken": "6 In–O", "bonds_made": "5 In–O"}, "saddle": {"its_unstable_mode_moves_most": "H", "hydrogen": [{"nearest_O_Å": 2.456, "its_metals": "In at 1.76 Å (5 O)", "Bader_charge_e": -0.39}], "atoms_within_3.5_Å_of_the_moving_H_xyz": "H 0.00 0.00 0.00; In -0.94 -0.81 -1.25; O 1.17 -1.22 1.78; O 2.25 0.99 -0.49; O 0.25 1.96 1.67; O -1.08 -2.38 0.27; O -0.64 0.98 -2.42; In -0.08 0.23 2.72; In 2.48 -1.07 -0.64; O 1.04 -1.45 -2.22; O -2.94 -0.09 -0.60; In 1.12 2.10 -2.03; Si -0.29 3.26 0.86; O -1.99 -0.78 2.66; In 0.58 -3.17 1.33", "imaginary_wavenumber_cm⁻¹": 51}, "end": {"hydrogen_is": "H on metal", "hydrogen": [{"nearest_O_Å": 2.792, "its_metals": "In at 1.74 Å (4 O)", "Bader_charge_e": -0.36}]}, "end_over_the_start_eV": {"r²SCAN": -0.38, "HSE06": -0.18, "DD-PBE0": -0.17, "HISS": -0.1, "HSE06, relaxed": -0.16}, "barrier_eV": {"r²SCAN": 0.36, "HSE06": 0.48, "DD-PBE0": 0.49, "HISS": 0.55, "HSE06, relaxed": 0.51}, "barrier's_range_across_methods": {"eV": 0.2, "percent_of_their_mean": 42}, "zero-point_change_eV": -0.02, "other_saddles_that_slow_it": [{"over_r²SCAN's_highest_eV": {"r²SCAN": -0.01, "HSE06": -0.01, "DD-PBE0": -0.01, "HISS": 0.0}, "imaginary_wavenumber_cm⁻¹": 147, "zero-point_change_eV": -0.03, "prefactor_THz": {"100 °C": 25.0, "250 °C": 21.0, "400 °C": 20.0}}], "rates": {"100 °C": {"prefactor_THz": 5.5, "log10_of_the_rate_per_second": {"r²SCAN": 7.9, "HSE06": 6.2, "DD-PBE0": 6.1, "HISS": 5.2, "HSE06, relaxed": 5.8}, "range_in_decades": 2.7, "H's_rate_over_D's": 1.1}, "250 °C": {"prefactor_THz": 5.0, "log10_of_the_rate_per_second": {"r²SCAN": 9.2, "HSE06": 8.0, "DD-PBE0": 7.9, "HISS": 7.3, "HSE06, relaxed": 7.7}, "range_in_decades": 1.9, "H's_rate_over_D's": 1.1}, "400 °C": {"prefactor_THz": 4.8, "log10_of_the_rate_per_second": {"r²SCAN": 9.9, "HSE06": 9.0, "DD-PBE0": 9.0, "HISS": 8.4, "HSE06, relaxed": 8.8}, "range_in_decades": 1.5, "H's_rate_over_D's": 1.1}}, "notes": ["Its rates, and H's over D's (in r²SCAN), count the other saddle given too, while the barrier and the prefactor beside them are those of r²SCAN's highest alone. A height over it is from single points at both saddles, as the search left them, with spin tested only at a narrow gap. Relaxed HSE06 takes HSE06's."]}, {"hop": "H moves among the metals", "saddles_on_the_way": 1, "H_moves_Å": [4.21], "film's_change": {"furthest_move": "O by 1.40 Å", "move_over_0.5_Å": "3 O", "bonds_broken": "5 In–O", "bonds_made": "2 In–O"}, "saddle": {"its_unstable_mode_moves_most": "H", "hydrogen": [{"nearest_O_Å": 2.195, "its_metals": "In at 1.75 Å (5 O)", "Bader_charge_e": -0.35}], "atoms_within_3.5_Å_of_the_moving_H_xyz": "H 0.00 0.00 0.00; In 1.32 -0.31 -1.11; O -0.80 -0.14 2.04; O -2.45 0.23 -0.65; O 2.25 -1.07 0.86; In -1.96 1.38 1.15; O -0.14 -1.57 -2.17; O 1.04 1.89 -1.59; In -1.83 -1.74 -0.98; In 1.23 -0.20 2.58; O -0.74 3.15 0.63; O 1.67 2.12 1.95; In 1.45 3.00 0.05", "imaginary_wavenumber_cm⁻¹": 129}, "end": {"hydrogen_is": "H on metal", "hydrogen": [{"nearest_O_Å": 2.467, "its_metals": "In at 1.89 Å (5 O), In at 2.02 Å (5 O)", "Bader_charge_e": -0.47}]}, "end_over_the_start_eV": {"r²SCAN": 0.23, "HSE06": 0.46, "DD-PBE0": 0.48, "HISS": 0.62, "HSE06, relaxed": 0.46}, "barrier_eV": {"r²SCAN": 0.5, "HSE06": 0.58, "DD-PBE0": 0.6, "HISS": 0.7, "HSE06, relaxed": 0.59}, "barrier's_range_across_methods": {"eV": 0.21, "percent_of_their_mean": 35}, "zero-point_change_eV": -0.03, "rates": {"100 °C": {"prefactor_THz": 4.6, "log10_of_the_rate_per_second": {"r²SCAN": 6.0, "HSE06": 4.8, "DD-PBE0": 4.6, "HISS": 3.2, "HSE06, relaxed": 4.6}, "range_in_decades": 2.8, "H's_rate_over_D's": 1.2}, "250 °C": {"prefactor_THz": 4.1, "log10_of_the_rate_per_second": {"r²SCAN": 7.8, "HSE06": 7.0, "DD-PBE0": 6.9, "HISS": 5.9, "HSE06, relaxed": 6.9}, "range_in_decades": 2.0, "H's_rate_over_D's": 1.2}, "400 °C": {"prefactor_THz": 3.9, "log10_of_the_rate_per_second": {"r²SCAN": 8.9, "HSE06": 8.3, "DD-PBE0": 8.1, "HISS": 7.3, "HSE06, relaxed": 8.1}, "range_in_decades": 1.5, "H's_rate_over_D's": 1.1}}}]}], "note_on_the_runs": "A run of rough relaxations has up to four, with the time of all and the steps of the longest.", "run_times": ["rough r²SCAN relaxations of a search, in our DFT code, 11 runs (156 atoms): 72 to 965 s each on 4 vCPUs (AMD EPYC, Intel Xeon).", "rough r²SCAN bands, with their saddles and descents, in our DFT code, 42 runs (156 atoms): 181 to 5,665 s each on 4 vCPUs (AMD EPYC, AMD EPYC 9755, Intel Xeon).", "r²SCAN saddle search and single point, in our DFT code, 9 runs (156 atoms): 325 to 1,180 s each on 8 vCPUs (AMD EPYC 9755, Intel Xeon).", "a rough r²SCAN saddle and its descents, in our DFT code, 4 runs (156 atoms): 416 to 1,179 s each on 4 vCPUs (AMD EPYC 9755, Intel Xeon).", "single points in HSE06, DD-PBE0, HISS, with the search for lower states, in our DFT code, 16 runs (156 atoms): 35 to 95 s each on one H100.", "HSE06 saddle search and single point, in our DFT code, 8 runs (156 atoms): 29 to 53 s each on one H100.", "r²SCAN relaxation and single point, in our DFT code, 8 runs (156 atoms): 238 to 1,233 s each on 8 vCPUs (AMD EPYC, AMD EPYC 9755, Intel Xeon).", "HSE06 relaxation and single point, in our DFT code, 8 runs (156 atoms): 21 to 51 s each on one H100.", "the whole cell's rough r²SCAN force constants, by finite differences, in our DFT code, 11 runs (156 atoms): 133 to 201 s each on one H100.", "single points in r²SCAN, HSE06, DD-PBE0, HISS, with the search for lower states, in our DFT code, 2 runs (156 atoms): 38 to 52 s each on one H100."]}